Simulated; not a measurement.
{"series": "Re_W in monolayer WSe₂", "what_changes": "the biaxial strain", "about": "These values are gathered from the members' own records, and the series may have further members that aren't given here. A pair of members is compared in the methods that have both. The methods disagree on it if two put it in opposite orders, each by more than any stated margin, and it's otherwise too close to tell if one is within that margin. Signs are counted likewise. A percentage is null where the mean size is within the margin. Agreement between methods doesn't show that they're right.", "quantities": [{"quantity": "the neutral defect's formation energy, with every element from its own phase, in eV", "methods_and_checks": ["Plane-wave DFT, of single defects or pairs in free-standing monolayers, in cells of 72 to 252 sites at Γ, with no spin–orbit coupling. Each charge's lowest shape and spin was searched for, and charged cells are corrected to a lone defect. HSE06, r²SCAN+rVV10 and rev-vdW-DF2 are relaxed on their own lattices. The screened hybrid, whose exact exchange follows the sheet's screening, is a single point on HSE06's structure. X_Y is X on a site of Y, v a vacancy, ad an adatom and i an interstitial. The levels missed their lab check, by about 15% of the gap against 12 that were measured on substrates, and ordered those no better than chance. HSE06's type of doping was right in 24 of 26 cases. No formation energy was checked against a measurement."], "members": [{"member": "-2%", "note": "Its reservoir is a metal that HSE06 suits poorly.", "HSE06": 1.52, "r²SCAN+rVV10": 1.56, "rev-vdW-DF2": 1.52}, {"member": "0%", "note": "Its reservoir is a metal that HSE06 suits poorly.", "HSE06": 1.5, "r²SCAN+rVV10": 1.55, "rev-vdW-DF2": 1.57}, {"member": "+2%", "note": "Its reservoir is a metal that HSE06 suits poorly.", "HSE06": 1.44, "r²SCAN+rVV10": 1.48, "rev-vdW-DF2": 1.48}, {"member": "+4%", "note": "Its reservoir is a metal that HSE06 suits poorly. The defect overlaps its images, so this value depends on the cell's size. In r²SCAN+rVV10 it moves by +0.17 eV from Γ to the zone's boundary.", "HSE06": 1.34, "r²SCAN+rVV10": 1.33, "rev-vdW-DF2": 1.33}], "agreement": {"margin": 0.1, "all methods": {"on_each_member's_sign": {"agree": 4, "disagree": 0}, "on_each_pair's_order": {"agree": 2, "disagree": 0, "too_close_to_tell": 4}}, "r²SCAN+rVV10 against HSE06": {"on_each_member's_sign": {"agree": 4, "disagree": 0}, "on_each_pair's_order": {"agree": 2, "disagree": 0, "too_close_to_tell": 4}, "mean_difference": 0.03, "mean_absolute_difference_as_percent_of_the_mean_size": 2.4, "mean_absolute_difference_in_changes_between_members_as_percent_of_their_mean_size": null}, "rev-vdW-DF2 against HSE06": {"on_each_member's_sign": {"agree": 4, "disagree": 0}, "on_each_pair's_order": {"agree": 2, "disagree": 0, "too_close_to_tell": 4}, "mean_difference": 0.025, "mean_absolute_difference_as_percent_of_the_mean_size": 2.1, "mean_absolute_difference_in_changes_between_members_as_percent_of_their_mean_size": null}}}, {"quantity": "the (+1/0) level, in eV above the middle of each method's own gap", "methods_and_checks": ["Plane-wave DFT, of single defects or pairs in free-standing monolayers, in cells of 72 to 252 sites at Γ, with no spin–orbit coupling. Each charge's lowest shape and spin was searched for, and charged cells are corrected to a lone defect. HSE06, r²SCAN+rVV10 and rev-vdW-DF2 are relaxed on their own lattices. The screened hybrid, whose exact exchange follows the sheet's screening, is a single point on HSE06's structure. X_Y is X on a site of Y, v a vacancy, ad an adatom and i an interstitial. The levels missed their lab check, by about 15% of the gap against 12 that were measured on substrates, and ordered those no better than chance. HSE06's type of doping was right in 24 of 26 cases. No formation energy was checked against a measurement."], "members": [{"member": "-2%", "note": "HSE06's gap is 2.15 eV.", "HSE06": 0.22, "screened hybrid": 0.22, "r²SCAN+rVV10": 0.2, "rev-vdW-DF2": 0.21}, {"member": "0%", "note": "HSE06's gap is 2.08 eV.", "HSE06": 0.16, "screened hybrid": 0.17, "r²SCAN+rVV10": 0.17, "rev-vdW-DF2": 0.17}, {"member": "+2%", "note": "HSE06's gap is 1.79 eV.", "HSE06": 0.19, "screened hybrid": 0.21, "r²SCAN+rVV10": 0.18, "rev-vdW-DF2": 0.16}, {"member": "+4%", "note": "HSE06's gap is 1.49 eV. The defect overlaps its images, so this value depends on the cell's size. In r²SCAN+rVV10 it moves by +0.17 eV from Γ to the zone's boundary.", "HSE06": 0.16, "screened hybrid": 0.15, "r²SCAN+rVV10": 0.05, "rev-vdW-DF2": 0.07}], "agreement": {"margin": 0.1, "all methods": {"on_each_member's_sign": {"agree": 3, "disagree": 0, "too_close_to_tell": 1}, "on_each_pair's_order": {"agree": 0, "disagree": 0, "too_close_to_tell": 6}}, "screened hybrid against HSE06": {"on_each_member's_sign": {"agree": 4, "disagree": 0}, "on_each_pair's_order": {"agree": 0, "disagree": 0, "too_close_to_tell": 6}, "mean_difference": 0.005, "mean_absolute_difference_as_percent_of_the_mean_size": 5.5, "mean_absolute_difference_in_changes_between_members_as_percent_of_their_mean_size": null}, "r²SCAN+rVV10 against HSE06": {"on_each_member's_sign": {"agree": 3, "disagree": 0, "too_close_to_tell": 1}, "on_each_pair's_order": {"agree": 0, "disagree": 0, "too_close_to_tell": 6}, "mean_difference": -0.0325, "mean_absolute_difference_as_percent_of_the_mean_size": 20.5, "mean_absolute_difference_in_changes_between_members_as_percent_of_their_mean_size": null}, "rev-vdW-DF2 against HSE06": {"on_each_member's_sign": {"agree": 3, "disagree": 0, "too_close_to_tell": 1}, "on_each_pair's_order": {"agree": 0, "disagree": 0, "too_close_to_tell": 6}, "mean_difference": -0.03, "mean_absolute_difference_as_percent_of_the_mean_size": 19.2, "mean_absolute_difference_in_changes_between_members_as_percent_of_their_mean_size": null}}}, {"quantity": "the (0/-1) level, in eV above the middle of each method's own gap", "methods_and_checks": ["Plane-wave DFT, of single defects or pairs in free-standing monolayers, in cells of 72 to 252 sites at Γ, with no spin–orbit coupling. Each charge's lowest shape and spin was searched for, and charged cells are corrected to a lone defect. HSE06, r²SCAN+rVV10 and rev-vdW-DF2 are relaxed on their own lattices. The screened hybrid, whose exact exchange follows the sheet's screening, is a single point on HSE06's structure. X_Y is X on a site of Y, v a vacancy, ad an adatom and i an interstitial. The levels missed their lab check, by about 15% of the gap against 12 that were measured on substrates, and ordered those no better than chance. HSE06's type of doping was right in 24 of 26 cases. No formation energy was checked against a measurement."], "members": [{"member": "-2%", "note": "HSE06's gap is 2.15 eV.", "HSE06": 0.93, "screened hybrid": 0.93, "r²SCAN+rVV10": 0.88, "rev-vdW-DF2": 0.82}, {"member": "0%", "note": "HSE06's gap is 2.08 eV.", "HSE06": 0.92, "screened hybrid": 0.95, "r²SCAN+rVV10": 0.92, "rev-vdW-DF2": 0.81}, {"member": "+2%", "note": "HSE06's gap is 1.79 eV.", "HSE06": 0.99, "screened hybrid": 1.03, "r²SCAN+rVV10": 0.97, "rev-vdW-DF2": 0.93}, {"member": "+4%", "note": "HSE06's gap is 1.49 eV. The defect overlaps its images, so this value depends on the cell's size. In r²SCAN+rVV10 it moves by +0.29 eV from Γ to the zone's boundary.", "HSE06": 0.89, "screened hybrid": 0.88, "r²SCAN+rVV10": 0.77, "rev-vdW-DF2": 0.76}], "agreement": {"margin": 0.1, "all methods": {"on_each_member's_sign": {"agree": 4, "disagree": 0}, "on_each_pair's_order": {"agree": 0, "disagree": 0, "too_close_to_tell": 6}}, "screened hybrid against HSE06": {"on_each_member's_sign": {"agree": 4, "disagree": 0}, "on_each_pair's_order": {"agree": 0, "disagree": 0, "too_close_to_tell": 6}, "mean_difference": 0.015, "mean_absolute_difference_as_percent_of_the_mean_size": 2.1, "mean_absolute_difference_in_changes_between_members_as_percent_of_their_mean_size": null}, "r²SCAN+rVV10 against HSE06": {"on_each_member's_sign": {"agree": 4, "disagree": 0}, "on_each_pair's_order": {"agree": 0, "disagree": 0, "too_close_to_tell": 6}, "mean_difference": -0.0475, "mean_absolute_difference_as_percent_of_the_mean_size": 5.1, "mean_absolute_difference_in_changes_between_members_as_percent_of_their_mean_size": null}, "rev-vdW-DF2 against HSE06": {"on_each_member's_sign": {"agree": 4, "disagree": 0}, "on_each_pair's_order": {"agree": 0, "disagree": 0, "too_close_to_tell": 6}, "mean_difference": -0.103, "mean_absolute_difference_as_percent_of_the_mean_size": 11.0, "mean_absolute_difference_in_changes_between_members_as_percent_of_their_mean_size": null}}}]}